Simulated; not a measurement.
{"subject": "A step of wet etching: the Si–N bond of Si(NH₂)₂F–NHSiH₃, attacked in water by H₂PO₄⁻, with 3 further water molecules", "context": "The cluster is a free molecule that stands for one site of silicon nitride, with no lattice to hold it. The etchant is met in hot phosphoric acid. Clusters and etchants are crossed systematically, so this needn't be a workable etch, and one step's rate isn't a film's etch rate.", "cluster_smiles": "N[Si:1](N)(F)[NH:2][SiH3]", "etchant_smiles": "[O-:3]P(O)(O)=O", "numbered_atoms": "1 is the centre, 2 leaves it, and 3 or an atom like it attacks. Protons on N, O, S and halogens are free to move, so the names are of the starting forms.", "total_charge": -1, "method": {"search": "A learned potential (OrbMol-v2), with a correction for the solvent that we fitted to DFT, searched at random for the complexes, intermediates and saddles, with protons passing directly or by way of the other molecules. It kept only paths on which the named etchant breaks the named bond, though a water may bind the centre too, and which leave the cluster's other bonds whole. So an attack by another of the molecules, on another bond or on a capping group may be faster. Most of that search ran on a quicker network that we taught to copy the potential, which then refined the lowest. All structures are closed shells, so no path by way of radicals, or of the solid's own electrons and holes, was searched.", "structures_and_vibrations": "B3LYP-D4 in PySCF, in a C-PCM continuum of water with SMD's radii (but at least 2 Å for metals), then converged the lowest candidates, followed each saddle downhill to both its ends by relaxations in short steps, and gave the vibrations, by differences of its forces. Its basis is def2-SVP on H to F, and def2-TZVP on heavier atoms without the main groups' f functions, with diffuse functions on N, chalcogens and halogens. Every structure, vibration and energy here is from DFT or beyond. ", "energies": "Final energies are single points by PySCF, in the def2-TZVPD basis with density fitting, in SMD's continuum of water at 25 °C, with SMD18's radii for Br and I and at least 2 Å for each metal. Elements past Kr have def2's scalar-relativistic core potentials, and there is no other relativity, no spin–orbit coupling and no counterpoise correction. The second continuum is C-PCM, with 1.2 times the van der Waals radii (1.32 Å for H, and at least 2.4 Å for metals) and no surface tensions. The values in a vacuum are on the same structures. There most ions with two or more negative charges don't bind their last electrons, which only the basis holds in. CCSD(T) is a composite estimate of its basis limit in a vacuum, with ωB97M-V's solvation energy added: Hartree–Fock in quadruple zeta, MP2's correlation extrapolated from triple and quadruple zeta (both by PySCF), and Psi4's DLPNO-CCSD(T) less its local MP2 in triple zeta, with its normal cut-offs, but for a tight one on pairs and looser ones on triples. The bases are jun-cc-pV(n+d)Z for H, B to F and Al to Cl, cc-pwCVnZ for the d block, and aug-cc-pwCVnZ less its highest diffuse shell for the heavier p block, with core potentials from Cu on. The d block's outer cores and the heavier p block's d shells are correlated, and other cores are frozen. On 14 small reactions of ours, the local approximation was 0.014 eV (0.6% of their mean size) from canonical CCSD(T) on average, and at most 0.04 eV (3%), and bound every complex a little too weakly.", "charges_and_bond_orders": "Charges, Wiberg's bond orders (both in intrinsic atomic orbitals) and frontier levels are ωB97M-V's in SMD. Atoms are numbered by their lines in that point's own structure, and angles are in degrees.", "free_energies": "A free energy adds to each method's energy the zero-point and thermal terms of a rigid rotor and harmonic oscillator, with Grimme's free-rotor entropy for soft modes, at 1 mol/L. Each state is the lowest arrangement that was found for it, with no symmetry number or entropy of conformers, so values are for one bond. Changes of conformer and of hydrogen bonds, the moves of protons away from an intermediate's centre or within the reactants' and products' complexes, and a metal's uptake of water are all taken to be fast.", "barriers_and_rates": "The barrier is the largest rise in free energy along the path, from the separate reactants, their complex, or any intermediate that is reached before that rise's top. B3LYP-D4, with estimated thermal terms, judges which minima off the path are so reached. But where such a minimum seemed deep enough to raise the barrier, and its way in lay within about 30 kJ/mol of that top, ωB97M-V at 25 °C settles it for all methods. Every method's barrier is along the path that is lowest by ωB97M-V, which needn't be its own lowest. Rates are Eyring's, with no tunnelling or recrossing. The continuum is that of pure water at 25 °C at every temperature, which is a rough stand-in for a hot or concentrated bath, and its own entropy is counted in the energy. Bringing molecules together costs a gas's entropy here, so a barrier from the separate reactants probably grows too fast with temperature, by roughly 15 kJ/mol in 100 K, and these rates give no reliable activation energy."}, "known_errors": "These calculations missed their check against measurements, in every method. On 31 measured rates of molecules in water, ωB97M-V's barriers are 13 kJ/mol (17%) off on average, which is over a hundredfold in rate. It orders 49 of 53 clearly different pairs of molecules' rates rightly, but its differences are about as far off as the measured ones are large. Against 19 etch rates of Si, Ge and their compounds, each taken as one site's barrier, it's 27 kJ/mol (30%) off, and orders only 16 of 21 clear pairs rightly, so it doesn't predict selectivities. Its 22 activation energies are 30 kJ/mol (51%) too low on average. No molecule tested an oxidation, fluoride's attack on Si, or any bond of Si or Ge but Si–O, and nothing tested HfO₂, ZrO₂, a low-k film or any III–V compound but AlN. For Si–N bonds, ωB97M-V's barriers are 38 kJ/mol (40%) too low on average against six etch rates of silicon nitride, and they wrongly make it faster than silica in dilute HF. In our own tests, three new searches in place of the one, with an earlier and less thorough way of following them up, moved 102 barriers by 4 kJ/mol (6%) on average, 13 of them by over 10, and by at most 26. Converging and vibrating the structures again in a triple-zeta basis on every atom moved 21 smaller cases' barriers by 1.2 kJ/mol (1.4%) on average, and by at most 4. The forces leave out the grid's response. Adding it, on a finer grid, moved 34 structures' free energies by 0.3 kJ/mol on average (0.4% of a typical barrier), and by at most 3.", "separate_reactants": {"about": "The zero of every level is the cluster alone at 1 mol/L, and the etchant together with its waters at 1 mol/L, each in the continuum.", "cluster": {"centre": "Si2", "centre's_charge": 1.85, "centre's_neighbours": [{"atoms": "Si2–N5", "group": "NH(Si), which leaves", "length_ang": 1.715, "bond_order": 0.76, "charge": -1.21, "hydrogen_bonds_accepted": 0}, {"atoms": "Si2–N1", "group": "NH₂", "length_ang": 1.704, "bond_order": 0.82, "charge": -1.06, "hydrogen_bonds_accepted": 0, "angle_from_the_leaving_atom": 121}, {"atoms": "Si2–N3", "group": "NH₂", "length_ang": 1.691, "bond_order": 0.86, "charge": -1.05, "hydrogen_bonds_accepted": 0, "angle_from_the_leaving_atom": 106}, {"atoms": "Si2–F4", "group": "F", "length_ang": 1.635, "bond_order": 0.59, "charge": -0.6, "hydrogen_bonds_accepted": 0, "angle_from_the_leaving_atom": 104}], "highest_filled_eV": -9.524, "lowest_empty_eV": 0.815}, "etchant_with_its_waters": {"molecules": "H₂PO₄⁻ + 3 H₂O", "highest_filled_eV": -10.132}}, "mechanism": "associative: the centre takes a new group, and the bond breaks afterwards", "lowest_path_found": [{"point": "the reactants' complex", "molecules": "Si₂H₈N₃F + H₂PO₄⁻ + 3 H₂O", "free_energy_at_25_C_kJ_per_mol": {"ωB97M-V": 15.6, "PBE0-D3(BJ)": 6.9, "r²SCAN-D4": 9.8, "LC-ωPBE-D3(BJ)": 11.5, "ωB97M-V in C-PCM": 21.4}, "energy_without_thermal_terms_by_ωB97M-V_kJ_per_mol": -43.6, "centre": "Si2", "centre's_charge": 1.86, "centre's_neighbours": [{"atoms": "Si2–N5", "group": "NH(Si), which leaves", "length_ang": 1.706, "bond_order": 0.8, "charge": -1.2, "hydrogen_bonds_accepted": 0}, {"atoms": "Si2–N1", "group": "NH₂", "length_ang": 1.712, "bond_order": 0.8, "charge": -1.03, "hydrogen_bonds_accepted": 1, "angle_from_the_leaving_atom": 119}, {"atoms": "Si2–N3", "group": "NH₂", "length_ang": 1.717, "bond_order": 0.79, "charge": -1.01, "hydrogen_bonds_accepted": 1, "angle_from_the_leaving_atom": 107}, {"atoms": "Si2–F4", "group": "F", "length_ang": 1.628, "bond_order": 0.61, "charge": -0.59, "hydrogen_bonds_accepted": 0, "angle_from_the_leaving_atom": 107}], "imaginary_modes_counted_as_real_per_cm": ["15i"]}, {"point": "saddle 1", "what": "Between the two ends of its descents, Si2–O7 forms and H23 moves from O9 to N3.", "unstable_mode_per_cm": "124i", "that_mode_mostly_changes": ["Si2–O7"], "free_energy_at_25_C_kJ_per_mol": {"ωB97M-V": 26.1, "PBE0-D3(BJ)": 22.7, "r²SCAN-D4": 20.9, "LC-ωPBE-D3(BJ)": 22.4, "ωB97M-V in C-PCM": 26.9}, "energy_without_thermal_terms_by_ωB97M-V_kJ_per_mol": -41.1, "centre": "Si2", "centre's_charge": 1.83, "centre's_neighbours": [{"atoms": "Si2–N5", "group": "NH(Si), which leaves", "length_ang": 1.71, "bond_order": 0.81, "charge": -1.18, "hydrogen_bonds_accepted": 0}, {"atoms": "Si2–N1", "group": "NH₂", "length_ang": 1.729, "bond_order": 0.78, "charge": -1.0, "hydrogen_bonds_accepted": 1, "angle_from_the_leaving_atom": 127}, {"atoms": "Si2–N3", "group": "NH₂", "length_ang": 1.76, "bond_order": 0.7, "charge": -0.98, "hydrogen_bonds_accepted": 1, "angle_from_the_leaving_atom": 114}, {"atoms": "Si2–F4", "group": "F", "length_ang": 1.673, "bond_order": 0.54, "charge": -0.63, "hydrogen_bonds_accepted": 0, "angle_from_the_leaving_atom": 98}, {"atoms": "Si2–O7", "group": "O(P)", "length_ang": 2.316, "bond_order": 0.19, "charge": -1.01, "hydrogen_bonds_accepted": 1, "angle_from_the_leaving_atom": 80}], "other_changing_bonds": [{"atoms": "N3–H23", "length_ang": 1.542, "bond_order": 0.23}, {"atoms": "O9–H23", "length_ang": 1.057, "bond_order": 0.61}]}, {"point": "intermediate 1", "what": "an adduct", "molecules": "Si₂H₁₀PN₃O₄F⁻ + 3 H₂O", "free_energy_at_25_C_kJ_per_mol": {"ωB97M-V": -30.1, "PBE0-D3(BJ)": -33.0, "r²SCAN-D4": -37.3, "LC-ωPBE-D3(BJ)": -34.9, "ωB97M-V in C-PCM": -28.4}, "energy_without_thermal_terms_by_ωB97M-V_kJ_per_mol": -106.3, "centre": "Si2", "centre's_charge": 1.81, "centre's_neighbours": [{"atoms": "Si2–N5", "group": "NH(Si), which leaves", "length_ang": 1.73, "bond_order": 0.77, "charge": -1.18, "hydrogen_bonds_accepted": 0}, {"atoms": "Si2–N1", "group": "NH₂", "length_ang": 1.744, "bond_order": 0.76, "charge": -1.01, "hydrogen_bonds_accepted": 1, "angle_from_the_leaving_atom": 127}, {"atoms": "Si2–N3", "group": "NH₃", "length_ang": 1.988, "bond_order": 0.43, "charge": -0.78, "hydrogen_bonds_accepted": 0, "angle_from_the_leaving_atom": 90}, {"atoms": "Si2–F4", "group": "F", "length_ang": 1.715, "bond_order": 0.48, "charge": -0.64, "hydrogen_bonds_accepted": 0, "angle_from_the_leaving_atom": 91}, {"atoms": "Si2–O7", "group": "O(P)", "length_ang": 1.685, "bond_order": 0.63, "charge": -0.99, "hydrogen_bonds_accepted": 0, "angle_from_the_leaving_atom": 116}]}, {"point": "saddle 2", "what": "Between the two ends of its descents, H24 moves from O9 to N5.", "unstable_mode_per_cm": "978i", "that_mode_mostly_changes": ["N5–H24", "O9–H24"], "free_energy_at_25_C_kJ_per_mol": {"ωB97M-V": 0.8, "PBE0-D3(BJ)": -7.4, "r²SCAN-D4": -14.6, "LC-ωPBE-D3(BJ)": -7.8, "ωB97M-V in C-PCM": 6.6}, "energy_without_thermal_terms_by_ωB97M-V_kJ_per_mol": -63.9, "centre": "Si2", "centre's_charge": 1.81, "centre's_neighbours": [{"atoms": "Si2–N5", "group": "NH(Si), which leaves", "length_ang": 1.876, "bond_order": 0.56, "charge": -1.07, "hydrogen_bonds_accepted": 1}, {"atoms": "Si2–N1", "group": "NH₃", "length_ang": 1.962, "bond_order": 0.45, "charge": -0.77, "hydrogen_bonds_accepted": 0, "angle_from_the_leaving_atom": 175}, {"atoms": "Si2–N3", "group": "NH₂", "length_ang": 1.703, "bond_order": 0.86, "charge": -1.04, "hydrogen_bonds_accepted": 0, "angle_from_the_leaving_atom": 95}, {"atoms": "Si2–F4", "group": "F", "length_ang": 1.66, "bond_order": 0.55, "charge": -0.6, "hydrogen_bonds_accepted": 0, "angle_from_the_leaving_atom": 89}, {"atoms": "Si2–O11", "group": "O(P)", "length_ang": 1.671, "bond_order": 0.66, "charge": -1.0, "hydrogen_bonds_accepted": 0, "angle_from_the_leaving_atom": 95}], "other_changing_bonds": [{"atoms": "N5–H24", "length_ang": 1.334, "bond_order": 0.38}, {"atoms": "O9–H24", "length_ang": 1.183, "bond_order": 0.45}]}, {"point": "intermediate 2", "what": "an adduct", "molecules": "Si₂H₁₀PN₃O₄F⁻ + 3 H₂O", "free_energy_at_25_C_kJ_per_mol": {"ωB97M-V": -11.3, "PBE0-D3(BJ)": -14.9, "r²SCAN-D4": -19.2, "LC-ωPBE-D3(BJ)": -19.8, "ωB97M-V in C-PCM": 4.6}, "energy_without_thermal_terms_by_ωB97M-V_kJ_per_mol": -89.4, "centre": "Si2", "centre's_charge": 1.83, "centre's_neighbours": [{"atoms": "Si2–N5", "group": "NH₂(Si), which leaves", "length_ang": 1.964, "bond_order": 0.46, "charge": -0.94, "hydrogen_bonds_accepted": 0}, {"atoms": "Si2–N1", "group": "NH₂", "length_ang": 1.697, "bond_order": 0.87, "charge": -1.04, "hydrogen_bonds_accepted": 0, "angle_from_the_leaving_atom": 91}, {"atoms": "Si2–N3", "group": "NH₃", "length_ang": 1.927, "bond_order": 0.48, "charge": -0.77, "hydrogen_bonds_accepted": 0, "angle_from_the_leaving_atom": 176}, {"atoms": "Si2–F4", "group": "F", "length_ang": 1.647, "bond_order": 0.57, "charge": -0.59, "hydrogen_bonds_accepted": 0, "angle_from_the_leaving_atom": 88}, {"atoms": "Si2–O11", "group": "O(P)", "length_ang": 1.655, "bond_order": 0.68, "charge": -1.01, "hydrogen_bonds_accepted": 0, "angle_from_the_leaving_atom": 91}]}, {"point": "held point 1", "what": "No clearly lower saddle was found for this part, in which Si2–N5 breaks. So B3LYP-D4 held that bond at a series of lengths, and relaxed each structure from its neighbour, starting from an arrangement that the learned potential had searched for. This is that scan's highest point.", "scan's_lengths_ang": [1.97, 1.98, 2.12, 2.28, 2.45, 2.61, 2.78, 2.94, 3.1, 3.26, 3.42], "scan's_B3LYP-D4_energies_above_a_minimum_with_the_bond_whole_kJ_per_mol": [4.0, 4.0, 8.5, 17.7, 26.2, 31.2, 33.7, 35.3, 36.5, 37.7, 39.0], "free_energy_at_25_C_kJ_per_mol": {"ωB97M-V": 18.5, "PBE0-D3(BJ)": 15.8, "r²SCAN-D4": 9.1, "LC-ωPBE-D3(BJ)": 17.4, "ωB97M-V in C-PCM": 29.0}, "energy_without_thermal_terms_by_ωB97M-V_kJ_per_mol": -38.5, "centre": "Si2", "centre's_charge": 1.92, "centre's_neighbours": [{"atoms": "Si2–N5", "group": "NH₂(Si), which leaves", "length_ang": 3.417, "bond_order": 0, "charge": -1.05, "hydrogen_bonds_accepted": 0}, {"atoms": "Si2–N1", "group": "NH₂", "length_ang": 1.671, "bond_order": 0.9, "charge": -1.05, "hydrogen_bonds_accepted": 0, "angle_from_the_leaving_atom": 77}, {"atoms": "Si2–N3", "group": "NH₃", "length_ang": 1.805, "bond_order": 0.59, "charge": -0.82, "hydrogen_bonds_accepted": 0, "angle_from_the_leaving_atom": 176}, {"atoms": "Si2–F4", "group": "F", "length_ang": 1.61, "bond_order": 0.63, "charge": -0.57, "hydrogen_bonds_accepted": 0, "angle_from_the_leaving_atom": 78}, {"atoms": "Si2–O11", "group": "O(P)", "length_ang": 1.597, "bond_order": 0.81, "charge": -1.0, "hydrogen_bonds_accepted": 0, "angle_from_the_leaving_atom": 70}], "other_imaginary_modes_counted_as_real_per_cm": ["5i"]}, {"point": "the products' complex", "molecules": "SiH₇PN₂O₅F⁻ + SiH₅N + 2 H₂O", "free_energy_at_25_C_kJ_per_mol": {"ωB97M-V": -53.7, "PBE0-D3(BJ)": -50.4, "r²SCAN-D4": -56.9, "LC-ωPBE-D3(BJ)": -58.5, "ωB97M-V in C-PCM": -48.8}, "energy_without_thermal_terms_by_ωB97M-V_kJ_per_mol": -115.2, "centre": "Si2", "centre's_charge": 1.85, "centre's_neighbours": [{"atoms": "Si2–N5", "group": "NH₂(Si), which leaves", "length_ang": 3.818, "bond_order": 0, "charge": -1.03, "hydrogen_bonds_accepted": 1}, {"atoms": "Si2–N1", "group": "NH₃", "length_ang": 1.938, "bond_order": 0.45, "charge": -0.77, "hydrogen_bonds_accepted": 0}, {"atoms": "Si2–N3", "group": "NH₂", "length_ang": 1.706, "bond_order": 0.83, "charge": -1.04, "hydrogen_bonds_accepted": 0}, {"atoms": "Si2–F4", "group": "F", "length_ang": 1.738, "bond_order": 0.47, "charge": -0.63, "hydrogen_bonds_accepted": 1}, {"atoms": "Si2–O7", "group": "O(P)", "length_ang": 1.697, "bond_order": 0.6, "charge": -1.0, "hydrogen_bonds_accepted": 0}, {"atoms": "Si2–O13", "group": "OH", "length_ang": 1.671, "bond_order": 0.71, "charge": -0.92, "hydrogen_bonds_accepted": 0}], "imaginary_modes_counted_as_real_per_cm": ["114i"]}], "other_minima": [{"point": "intermediate 3", "what": "an adduct", "molecules": "Si₂H₁₀PN₃O₄F⁻ + 3 H₂O", "free_energy_at_25_C_kJ_per_mol": {"ωB97M-V": -30.0, "PBE0-D3(BJ)": -33.4, "r²SCAN-D4": -39.0, "LC-ωPBE-D3(BJ)": -36.8, "ωB97M-V in C-PCM": -14.4}, "energy_without_thermal_terms_by_ωB97M-V_kJ_per_mol": -111.0, "centre": "Si2", "centre's_charge": 1.84, "centre's_neighbours": [{"atoms": "Si2–N5", "group": "NH(Si), which leaves", "length_ang": 1.715, "bond_order": 0.81, "charge": -1.18, "hydrogen_bonds_accepted": 0}, {"atoms": "Si2–N1", "group": "NH₃", "length_ang": 1.94, "bond_order": 0.47, "charge": -0.77, "hydrogen_bonds_accepted": 0, "angle_from_the_leaving_atom": 93}, {"atoms": "Si2–N3", "group": "NH₃", "length_ang": 1.93, "bond_order": 0.48, "charge": -0.77, "hydrogen_bonds_accepted": 0, "angle_from_the_leaving_atom": 95}, {"atoms": "Si2–F4", "group": "F", "length_ang": 1.646, "bond_order": 0.57, "charge": -0.6, "hydrogen_bonds_accepted": 0, "angle_from_the_leaving_atom": 119}, {"atoms": "Si2–O7", "group": "O(P)", "length_ang": 1.648, "bond_order": 0.69, "charge": -1.01, "hydrogen_bonds_accepted": 0, "angle_from_the_leaving_atom": 121}]}, {"point": "intermediate 4", "what": "an adduct", "molecules": "Si₂H₁₀PN₃O₄F⁻ + 3 H₂O", "free_energy_at_25_C_kJ_per_mol": {"ωB97M-V": -46.9, "PBE0-D3(BJ)": -46.3, "r²SCAN-D4": -50.0, "LC-ωPBE-D3(BJ)": -55.5, "ωB97M-V in C-PCM": -37.6}, "energy_without_thermal_terms_by_ωB97M-V_kJ_per_mol": -125.8, "centre": "Si2", "centre's_charge": 1.8, "centre's_neighbours": [{"atoms": "Si2–N5", "group": "NH(Si), which leaves", "length_ang": 1.772, "bond_order": 0.66, "charge": -1.2, "hydrogen_bonds_accepted": 0}, {"atoms": "Si2–N1", "group": "NH₃", "length_ang": 1.958, "bond_order": 0.45, "charge": -0.75, "hydrogen_bonds_accepted": 0, "angle_from_the_leaving_atom": 92}, {"atoms": "Si2–N3", "group": "NH₃", "length_ang": 1.963, "bond_order": 0.45, "charge": -0.75, "hydrogen_bonds_accepted": 0, "angle_from_the_leaving_atom": 92}, {"atoms": "Si2–F4", "group": "F", "length_ang": 1.688, "bond_order": 0.51, "charge": -0.63, "hydrogen_bonds_accepted": 0, "angle_from_the_leaving_atom": 95}, {"atoms": "Si2–O7", "group": "O(P)", "length_ang": 1.809, "bond_order": 0.5, "charge": -1.0, "hydrogen_bonds_accepted": 1, "angle_from_the_leaving_atom": 94}, {"atoms": "Si2–O11", "group": "O(P)", "length_ang": 1.829, "bond_order": 0.49, "charge": -1.04, "hydrogen_bonds_accepted": 0, "angle_from_the_leaving_atom": 172}]}], "ways_into_side_wells": [{"from": "intermediate 1", "to": "intermediate 3", "point": "saddle 3", "what": "Between the two ends of its descents, H24 moves from O10 to O12 and H26 moves from O12 to N1.", "unstable_mode_per_cm": "576i", "that_mode_mostly_changes": ["N1–H26", "O12–H26"], "free_energy_at_25_C_kJ_per_mol": {"ωB97M-V": 0.6, "PBE0-D3(BJ)": -12.5, "r²SCAN-D4": -20.9, "LC-ωPBE-D3(BJ)": -10.7, "ωB97M-V in C-PCM": 10.7}, "energy_without_thermal_terms_by_ωB97M-V_kJ_per_mol": -71.6, "centre": "Si2", "centre's_charge": 1.82, "centre's_neighbours": [{"atoms": "Si2–N5", "group": "NH(Si), which leaves", "length_ang": 1.724, "bond_order": 0.79, "charge": -1.18, "hydrogen_bonds_accepted": 0}, {"atoms": "Si2–N1", "group": "NH₂", "length_ang": 1.791, "bond_order": 0.65, "charge": -0.93, "hydrogen_bonds_accepted": 1, "angle_from_the_leaving_atom": 124}, {"atoms": "Si2–N3", "group": "NH₃", "length_ang": 1.977, "bond_order": 0.44, "charge": -0.78, "hydrogen_bonds_accepted": 0, "angle_from_the_leaving_atom": 90}, {"atoms": "Si2–F4", "group": "F", "length_ang": 1.715, "bond_order": 0.48, "charge": -0.64, "hydrogen_bonds_accepted": 0, "angle_from_the_leaving_atom": 91}, {"atoms": "Si2–O7", "group": "O(P)", "length_ang": 1.665, "bond_order": 0.68, "charge": -1.0, "hydrogen_bonds_accepted": 0, "angle_from_the_leaving_atom": 121}], "other_changing_bonds": [{"atoms": "N1–H26", "length_ang": 1.407, "bond_order": 0.34}, {"atoms": "O10–H24", "length_ang": 1.46, "bond_order": 0.23}, {"atoms": "O12–H24", "length_ang": 1.055, "bond_order": 0.6}, {"atoms": "O12–H26", "length_ang": 1.137, "bond_order": 0.51}]}, {"from": "intermediate 3", "to": "intermediate 4", "point": "saddle 4", "what": "Between the two ends of its descents, Si2–O11 forms.", "unstable_mode_per_cm": "112i", "that_mode_mostly_changes": ["Si2–O11"], "free_energy_at_25_C_kJ_per_mol": {"ωB97M-V": -20.5, "PBE0-D3(BJ)": -20.8, "r²SCAN-D4": -25.0, "LC-ωPBE-D3(BJ)": -28.6, "ωB97M-V in C-PCM": -6.6}, "energy_without_thermal_terms_by_ωB97M-V_kJ_per_mol": -95.8, "centre": "Si2", "centre's_charge": 1.83, "centre's_neighbours": [{"atoms": "Si2–N5", "group": "NH(Si), which leaves", "length_ang": 1.724, "bond_order": 0.73, "charge": -1.21, "hydrogen_bonds_accepted": 0}, {"atoms": "Si2–N1", "group": "NH₃", "length_ang": 1.922, "bond_order": 0.49, "charge": -0.76, "hydrogen_bonds_accepted": 0, "angle_from_the_leaving_atom": 100}, {"atoms": "Si2–N3", "group": "NH₃", "length_ang": 1.928, "bond_order": 0.48, "charge": -0.76, "hydrogen_bonds_accepted": 0, "angle_from_the_leaving_atom": 100}, {"atoms": "Si2–F4", "group": "F", "length_ang": 1.67, "bond_order": 0.56, "charge": -0.62, "hydrogen_bonds_accepted": 0, "angle_from_the_leaving_atom": 105}, {"atoms": "Si2–O7", "group": "O(P)", "length_ang": 1.701, "bond_order": 0.61, "charge": -1.02, "hydrogen_bonds_accepted": 0, "angle_from_the_leaving_atom": 100}, {"atoms": "Si2–O11", "group": "O(P)", "length_ang": 2.502, "bond_order": 0.14, "charge": -1.07, "hydrogen_bonds_accepted": 1, "angle_from_the_leaving_atom": 166}]}], "net_reaction": {"about": "That bond's reaction with the neutral reagent, between separate molecules in the continuum with no explicit water, each at 1 mol/L but for water, which is pure. The form of N[Si](N)(F)OP(=O)(O)O that is used has NH₃(Si) and O(P) in place of the named form's NH₂(Si) and OH(P), since none was found that is clearly lower by ωB97M-V. Against eight measured equilibria, ωB97M-V's net reactions are 28 kJ/mol (109%) too favourable for the four in which HF replaces a borate's OH, and 6 (47%) off on average for the rest.", "smiles": "N[Si](N)(F)N[SiH3] + O=P(O)(O)O >> N[SiH3] + N[Si](N)(F)OP(=O)(O)O", "free_energy_at_25_C_kJ_per_mol": {"ωB97M-V": -40.1, "PBE0-D3(BJ)": -42.3, "r²SCAN-D4": -47.0, "LC-ωPBE-D3(BJ)": -41.7, "CCSD(T)": -40.8, "ωB97M-V in C-PCM": -34.5}, "energy_without_thermal_terms_by_ωB97M-V_kJ_per_mol": -51.4}, "other_saddles_or_held_points": {"about": "These are the structures' own B3LYP-D4 energies, with no thermal terms, above the reactants' complex. None is on the paths above.", "list": [{"between": ["the products' complex", "an adduct"], "is_a_saddle": true, "energy_kJ_per_mol": -10.6, "changing_bonds_ang": ["Si–N 2.90"]}, {"between": ["intermediate 4", "an adduct"], "is_a_saddle": true, "energy_kJ_per_mol": -7.5, "changing_bonds_ang": ["N–H 1.19", "O–H 1.34"]}, {"between": ["an adduct", "an adduct"], "is_a_saddle": true, "energy_kJ_per_mol": -3.8, "changing_bonds_ang": ["N–H 1.24", "O–H 1.27"]}, {"between": ["the products' complex", "an adduct"], "is_a_saddle": true, "energy_kJ_per_mol": 2.7, "changing_bonds_ang": ["Si–N 2.58"]}, {"between": ["intermediate 2", "an adduct"], "is_a_saddle": true, "energy_kJ_per_mol": 5.3, "changing_bonds_ang": ["N–H 1.37", "O–H 1.47", "O–H 1.17", "O–H 1.05"]}, {"between": ["intermediate 1", "an adduct"], "is_a_saddle": true, "energy_kJ_per_mol": 9.7, "changing_bonds_ang": ["N–H 1.42", "O–H 1.21", "O–H 1.13", "O–H 1.21"]}, {"between": ["the reactants' complex", "an adduct"], "is_a_saddle": true, "energy_kJ_per_mol": 23.8, "changing_bonds_ang": ["Si–O 2.78"]}]}, "starts_in_the_search": 9614, "doubts": ["Some of these results are doubtful; see the notes after them."], "series": ["Si–NHSiH₃, with NH₂ or F on the centre, in which what changes is the number of F groups on the centre", "Si(NH₂)₂F–NHSiH₃ with each etchant"], "structures_ang": {"the separate cluster": ["N 1.978 -0.869 -0.623", "Si 0.960 0.347 0.002", "N 0.680 -0.005 1.632", "F 1.819 1.703 -0.305", "N -0.572 0.676 -0.695", "Si -2.114 -0.007 -0.296", "H 1.685 -1.843 -0.571", "H 2.507 -0.700 -1.476", "H 1.382 -0.459 2.212", "H -0.009 0.494 2.191", "H -0.570 1.290 -1.511", "H -3.070 0.368 -1.366", "H -2.635 0.493 1.004", "H -2.042 -1.488 -0.196"], "the reactants' complex": ["N -1.286 0.041 1.894", "Si 0.182 0.901 2.076", "N 1.468 -0.200 1.789", "F 0.117 1.413 3.621", "N 0.462 2.273 1.102", "Si 1.581 2.593 -0.186", "O -1.139 -0.758 -0.920", "P -0.076 -1.774 -1.261", "O 1.356 -1.225 -0.789", "O -0.321 -3.105 -0.406", "O 0.070 -2.192 -2.695", "O -1.686 1.379 -2.446", "O -0.923 -2.725 2.160", "O -0.957 -0.412 -4.546", "H -1.524 -0.173 0.917", "H -2.104 0.382 2.400", "H 1.424 -1.082 2.302", "H 2.423 0.159 1.836", "H -0.214 3.028 1.249", "H 2.822 1.817 0.041", "H 1.885 4.045 -0.199", "H 1.047 2.228 -1.525", "H 1.377 -0.851 0.142", "H -0.534 -2.955 0.564", "H -1.453 0.619 -1.846", "H -0.954 2.005 -2.343", "H -1.052 -1.738 2.208", "H -0.161 -2.910 2.730", "H -0.578 -1.081 -3.926", "H -1.252 0.300 -3.940"], "saddle 1": ["N -1.402 0.437 1.632", "Si -1.219 1.434 0.232", "N 0.164 2.517 0.343", "F -2.451 2.505 0.597", "N -1.702 1.066 -1.366", "Si -0.950 0.165 -2.639", "O 0.292 -0.246 -0.279", "P 1.819 -0.266 -0.212", "O 2.301 1.234 -0.354", "O 2.254 -0.745 1.250", "O 2.525 -1.151 -1.189", "O -0.825 -2.707 0.100", "O 1.527 -3.748 -1.121", "O 0.948 0.611 3.128", "H -2.260 0.596 2.160", "H -1.253 -0.563 1.517", "H 0.044 3.345 -0.246", "H 0.320 2.857 1.296", "H -2.551 1.557 -1.650", "H -0.989 -1.308 -2.489", "H -1.775 0.479 -3.844", "H 0.434 0.589 -2.956", "H 1.490 1.857 -0.084", "H 1.791 -0.251 1.993", "H -1.578 -2.780 -0.505", "H -0.453 -1.805 -0.072", "H 1.950 -2.860 -1.186", "H 0.664 -3.541 -0.702", "H 0.048 0.606 2.694", "H 0.838 0.115 3.953"], "intermediate 1": ["N 0.613 -1.899 0.695", "Si -0.559 -0.657 0.339", "N 0.124 0.368 1.900", "F -1.136 -1.548 -1.008", "N -2.165 -0.529 0.971", "Si -3.602 -1.150 0.241", "O -0.052 0.587 -0.679", "P 1.019 1.714 -0.972", "O 1.395 1.622 -2.429", "O 2.276 1.336 -0.048", "O 0.512 3.045 -0.487", "O 3.015 -1.145 -0.599", "O -1.165 3.033 1.611", "O 2.224 -0.808 -3.237", "H 0.965 -2.001 1.646", "H 0.417 -2.820 0.308", "H -0.344 1.287 1.970", "H -0.019 -0.116 2.791", "H -2.313 -0.023 1.841", "H -4.732 -0.782 1.138", "H -3.887 -0.574 -1.099", "H -3.604 -2.629 0.099", "H 1.127 0.560 1.818", "H 2.663 0.430 -0.259", "H 2.813 -1.147 -1.565", "H 2.188 -1.497 -0.170", "H -0.580 3.079 0.807", "H 1.919 0.112 -3.004", "H -2.048 2.838 1.264", "H 2.935 -0.685 -3.883"], "saddle 2": ["N 0.414 0.847 -2.026", "Si -0.915 0.467 -0.634", "N -1.512 -0.823 -1.573", "F -1.410 2.036 -0.849", "N -2.201 0.278 0.718", "Si -3.668 1.249 0.707", "O 0.850 -1.365 2.188", "P 0.668 0.123 1.969", "O -0.649 0.646 2.643", "O 1.860 0.978 2.331", "O 0.393 0.348 0.399", "O 3.691 0.859 0.323", "O 1.344 -2.841 0.015", "O 2.684 -0.974 -1.555", "H 0.026 0.902 -2.972", "H 0.870 1.746 -1.848", "H -2.286 -1.412 -1.278", "H -1.087 -1.153 -2.435", "H -2.437 -0.711 0.854", "H -3.360 2.612 1.194", "H -4.641 0.613 1.631", "H -4.284 1.331 -0.640", "H 3.058 0.907 1.089", "H -1.491 0.517 1.822", "H 4.534 0.583 0.712", "H 3.064 -0.355 -0.891", "H 1.915 -3.569 0.301", "H 1.163 -2.312 0.843", "H 2.237 -1.667 -1.015", "H 1.172 0.139 -2.023"], "intermediate 2": ["N 1.113 2.439 0.414", "Si 0.858 1.065 -0.548", "N 0.209 2.151 -2.002", "F 1.993 0.470 -1.582", "N 1.600 -0.103 0.845", "Si 2.330 -1.670 0.343", "O -0.967 -0.485 1.794", "P -1.703 -0.193 0.482", "O -2.407 -1.404 -0.108", "O -2.591 1.040 0.572", "O -0.528 0.162 -0.603", "O -2.236 3.199 -0.906", "O -0.556 -3.096 2.433", "O -1.245 -3.781 -0.243", "H 0.764 -0.289 1.452", "H 1.442 2.415 1.375", "H -0.674 2.630 -1.728", "H 0.873 2.865 -2.316", "H 2.275 0.405 1.428", "H 3.660 -1.387 -0.231", "H 1.427 -2.300 -0.637", "H 2.466 -2.512 1.550", "H -0.012 1.576 -2.822", "H -2.982 3.247 -1.521", "H -2.402 2.377 -0.355", "H 0.835 3.376 0.135", "H -0.726 -3.507 1.560", "H -0.704 -2.133 2.245", "H -0.452 -3.687 -0.791", "H -1.661 -2.869 -0.233"], "held point 1": ["N 1.792 -0.022 -1.731", "Si 0.588 0.460 -0.678", "N -0.755 1.129 -1.683", "F 0.941 1.726 0.253", "N 2.964 -0.840 1.405", "Si 3.732 0.543 2.064", "O 0.284 -1.528 2.569", "P -0.804 -1.025 1.647", "O -1.848 -2.063 1.266", "O -1.395 0.321 2.051", "O -0.027 -0.729 0.193", "O -3.505 -1.135 -0.642", "O -2.042 -1.017 -2.924", "O -2.807 1.503 0.183", "H 3.503 -1.601 0.997", "H 2.024 0.522 -2.560", "H -1.171 0.372 -2.287", "H -1.542 1.456 -1.066", "H 2.085 -1.173 1.819", "H 2.687 1.365 2.720", "H 4.392 1.344 0.997", "H 4.792 0.257 3.077", "H -0.483 1.912 -2.290", "H -2.915 -1.529 0.061", "H -3.487 -0.180 -0.432", "H 2.591 -0.545 -1.379", "H -2.596 -1.159 -2.109", "H -1.467 -1.795 -2.980", "H -3.213 2.326 0.491", "H -2.317 1.107 0.970"], "the products' complex": ["N -1.619 -0.523 1.649", "Si -1.841 0.999 0.471", "N -2.520 -0.015 -0.721", "F -1.998 2.377 -0.576", "N 0.342 -2.106 0.056", "Si 1.677 -2.630 1.026", "O -0.168 1.242 0.621", "P 1.021 1.544 -0.384", "O 0.588 2.936 -1.080", "O 2.273 1.812 0.395", "O 1.088 0.453 -1.421", "O 4.400 0.136 0.258", "O -2.701 1.745 1.693", "O -0.404 0.510 -3.676", "H -1.196 -0.251 2.540", "H -2.496 -1.003 1.872", "H -2.769 0.333 -1.642", "H -2.569 -1.026 -0.660", "H 0.524 -1.307 -0.564", "H 1.209 -3.739 1.894", "H 2.867 -3.114 0.271", "H 2.111 -1.485 1.865", "H 4.301 -0.480 0.999", "H -0.162 -2.828 -0.461", "H 3.604 0.723 0.313", "H -1.296 0.782 -3.419", "H -3.014 2.634 1.473", "H -0.387 2.990 -1.167", "H 0.108 0.503 -2.827", "H -0.976 -1.211 1.201"], "intermediate 3": ["N -1.124 -1.824 -1.102", "Si -0.003 -0.841 0.139", "N 1.287 0.196 1.132", "F 1.264 -1.350 -0.780", "N -0.499 -1.784 1.483", "Si -0.173 -1.742 3.188", "O -0.819 0.530 -0.277", "P -0.492 2.022 -0.869", "O -0.964 2.988 0.210", "O 1.025 2.046 -1.077", "O -1.285 2.107 -2.165", "O -0.228 2.186 2.661", "O -0.696 -0.200 -3.508", "O 1.986 0.667 -3.151", "H -0.883 -2.816 -1.195", "H -1.019 -1.384 -2.038", "H 0.860 0.793 1.865", "H 2.068 -0.326 1.536", "H -1.203 -2.490 1.262", "H 1.282 -1.602 3.444", "H -0.662 -3.016 3.765", "H -0.854 -0.614 3.877", "H 1.672 0.868 0.448", "H -0.545 2.510 1.769", "H -0.996 1.750 3.058", "H -2.119 -1.775 -0.865", "H 0.276 -0.060 -3.515", "H -1.014 0.635 -3.074", "H 2.214 1.313 -3.835", "H 1.645 1.212 -2.383"], "intermediate 4": ["N -1.287 0.022 -1.768", "Si -0.245 -0.631 -0.245", "N 0.646 -1.427 1.313", "F -0.652 -2.202 -0.712", "N 1.265 -0.566 -1.170", "Si 1.960 -1.778 -2.157", "O -0.081 1.052 0.397", "P -1.426 1.022 1.292", "O -2.459 2.001 0.794", "O -1.112 1.115 2.763", "O -1.732 -0.469 0.808", "O 2.315 2.128 1.067", "O -4.108 0.937 -1.054", "O 1.512 0.713 3.406", "H -2.293 0.162 -1.587", "H -0.920 0.920 -2.092", "H -3.548 1.390 -0.368", "H 1.387 -2.068 1.020", "H 1.082 -0.734 1.938", "H 2.270 -3.032 -1.411", "H 1.094 -2.189 -3.300", "H 3.235 -1.259 -2.721", "H 2.973 1.639 0.550", "H -0.006 -1.965 1.890", "H 1.766 0.319 -1.135", "H 1.950 1.232 2.700", "H -4.369 1.639 -1.668", "H 1.443 1.774 0.761", "H 0.549 0.877 3.243", "H -1.208 -0.624 -2.558"], "saddle 3": ["N 0.641 -1.850 0.535", "Si -0.589 -0.578 0.256", "N 0.157 0.391 1.809", "F -1.201 -1.466 -1.078", "N -2.151 -0.558 0.987", "Si -3.600 -1.243 0.335", "O -0.102 0.662 -0.743", "P 1.066 1.759 -0.974", "O 1.434 1.648 -2.448", "O 2.228 1.339 -0.049", "O 0.482 3.108 -0.585", "O 2.832 -1.054 -0.475", "O -1.085 3.080 1.577", "O 2.322 -0.781 -3.068", "H 0.871 -2.039 1.513", "H 0.391 -2.742 0.105", "H -0.334 1.293 1.936", "H 0.113 -0.117 2.696", "H -2.267 -0.088 1.883", "H -4.683 -0.962 1.315", "H -4.002 -0.649 -0.966", "H -3.524 -2.716 0.153", "H 1.140 0.636 1.626", "H 2.690 -0.027 -0.279", "H 2.731 -1.100 -1.473", "H 1.868 -1.475 -0.041", "H -0.527 3.123 0.748", "H 1.997 0.157 -2.906", "H -1.991 2.945 1.260", "H 3.093 -0.693 -3.648"], "saddle 4": ["N -1.554 -1.048 -0.731", "Si 0.149 -1.022 0.160", "N 1.443 -0.985 1.588", "F -0.354 -2.456 0.853", "N 1.173 -1.504 -1.141", "Si 2.002 -0.451 -2.225", "O 0.248 0.668 -0.009", "P -0.611 1.455 1.132", "O -1.697 2.248 0.427", "O 0.361 2.307 1.929", "O -1.140 0.223 1.906", "O -2.010 1.558 -2.149", "O -3.592 -0.670 1.499", "O 2.926 1.625 1.500", "H -1.669 -0.252 -1.379", "H -1.659 -1.909 -1.275", "H -2.711 -0.257 1.731", "H 1.996 -1.846 1.609", "H 2.097 -0.189 1.507", "H 1.080 0.412 -3.011", "H 2.957 0.455 -1.533", "H 2.769 -1.297 -3.175", "H -1.164 1.746 -2.583", "H 0.990 -0.898 2.503", "H 1.307 -2.503 -1.290", "H 3.070 1.715 0.546", "H -4.159 0.076 1.253", "H -1.888 1.871 -1.210", "H 1.992 1.942 1.646", "H -2.353 -1.012 -0.079"]}, "notes_on_the_results": {"doubts": ["For the products' complex: a further imaginary mode of 114i cm⁻¹ remained, though it was pushed along that mode and relaxed again.", "The highest point of the climb is held point 1, and no saddle, so the barrier is only a rough one.", "The structures' own method gives a barrier 31 kJ/mol lower, so ωB97M-V's own saddle may lie elsewhere."]}, "run_times": ["search by a learned potential (OrbMol-v2) plus a model of solvation (30 atoms): 1,036 s on 32 vCPUs (AMD EPYC).", "convergence of saddles, with the descents to their ends, by B3LYP-D4 in C-PCM water, in PySCF, 12 runs (30 atoms): 283 to 1,407 s each on 16 vCPUs (AMD EPYC, Intel Xeon).", "relaxation of the lowest candidates by B3LYP-D4 in C-PCM water, in PySCF, 7 runs (30 atoms): 309 to 683 s each on 16 vCPUs (AMD EPYC, Intel Xeon).", "vibrations by B3LYP-D4 in C-PCM water, in PySCF, 12 runs (30 atoms): 645 to 957 s each on 32 vCPUs (AMD EPYC, Intel Xeon).", "def2-TZVPD single points in PySCF, in four functionals in SMD water, and in ωB97M-V also in C-PCM and a vacuum, 18 runs (30 atoms): 657 to 1,243 s each on 8 vCPUs (AMD EPYC, Intel Xeon).", "search by a learned potential (OrbMol-v2) plus a model of solvation, 7 runs (14 to 30 atoms): 65 to 1,502 s each on 16 vCPUs (AMD EPYC, Intel Xeon).", "relaxed scan of a bond by B3LYP-D4 in C-PCM water, in PySCF (30 atoms): 1,947 s on 16 vCPUs (AMD EPYC).", "relaxation of the lowest candidates by B3LYP-D4 in C-PCM water, in PySCF, 4 runs (7 to 16 atoms): 19 to 199 s each on 4 vCPUs (AMD EPYC).", "vibrations by B3LYP-D4 in C-PCM water, in PySCF, 4 runs (14 to 16 atoms): 147 to 236 s each on 16 vCPUs (AMD EPYC, Intel Xeon).", "search by a learned potential (OrbMol-v2) plus a model of solvation, 2 runs (7 to 8 atoms): 22 to 161 s each on 4 vCPUs (AMD EPYC).", "vibrations by B3LYP-D4 in C-PCM water, in PySCF, 2 runs (7 to 8 atoms): 32 to 79 s each on 4 vCPUs (AMD EPYC).", "relaxation of the lowest candidates by B3LYP-D4 in C-PCM water, in PySCF, 2 runs (15 atoms): 196 to 223 s each on 8 vCPUs (AMD EPYC).", "def2-TZVPD single points in PySCF, in four functionals in SMD water, and in ωB97M-V also in C-PCM and a vacuum, 6 runs (7 to 16 atoms): 45 to 342 s each on 4 vCPUs (AMD EPYC)."]}